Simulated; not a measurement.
{"formula": "C17H14FNO3", "space_group": "P2_1", "property": "spin–orbit splittings at the band edges", "method": {"name": "r²SCAN with spin–orbit coupling", "program": "dft", "known_error": "In our tests on 11 semiconductors with no atom heavier than tellurium, r²SCAN's split-off energies were typically 5% under the measured ones (in Carrier and Wei, arXiv:cond-mat/0403409), while its gaps are usually too narrow, and its spin splittings have had only one test against measurement (Sakano et al., arXiv:1205.3005)."}, "notes": ["The bands, and so the gap, were made self-consistent with spin–orbit coupling, with no atom moved.", "Coordinates of k are in the reciprocal axes of the conventional cell.", "The remaining notes are on the crystal's structure and ground state.", "In a crystal of molecules, the gap in r²SCAN+rVV10 was typically 35 to 45% narrower than by G₀W₀ in our tests."], "caution": "The crystal's structure or ground state is in some doubt; see the notes after the results.", "structure": {"cell": {"a": 6.475, "b": 10.086, "c": 10.738, "beta": 97.79}, "sites": [["C", "2a", 0.0447, 0, 0.1085], ["C", "2a", 0.0634, 0.917, 0.0074], ["C", "2a", 0.0581, 0.4265, 0.5623], ["C", "2a", 0.114, 0.3766, 0.0712], ["C", "2a", 0.1729, 0.6307, 0.7589], ["C", "2a", 0.1519, 0.542, 0.8688], ["C", "2a", 0.2698, 0.3064, 0.4498], ["C", "2a", 0.3287, 0.0941, 0.7445], ["C", "2a", 0.327, 0.5749, 0.6765], ["C", "2a", 0.3065, 0.6295, 0.3623], ["C", "2a", 0.31, 0.4204, 0.0504], ["C", "2a", 0.3291, 0.5033, 0.9492], ["C", "2a", 0.3785, 0.0074, 0.6526], ["C", "2a", 0.355, 0.7156, 0.2691], ["C", "2a", 0.3964, 0.4276, 0.5023], ["C", "2a", 0.4619, 0.1989, 0.7836], ["C", "2a", 0.4404, 0.5254, 0.4026], ["H", "2a", 0.0217, 0.6486, 0.7037], ["H", "2a", 0.1813, 0.0311, 0.1716], ["H", "2a", 0.2152, 0.8823, 0.99], ["H", "2a", 0.0988, 0.3107, 0.1489], ["H", "2a", 0.187, 0.0792, 0.7864], ["H", "2a", 0.1654, 0.6461, 0.4044], ["H", "2a", 0.2679, 0.2948, 0.3492], ["H", "2a", 0.2761, 0.9251, 0.6229], ["H", "2a", 0.25, 0.7965, 0.2391], ["H", "2a", 0.3214, 0.2148, 0.4978], ["H", "2a", 0.4237, 0.2663, 0.8557], ["H", "2a", 0.447, 0.3894, 0.1128], ["H", "2a", 0.4814, 0.5388, 0.9325], ["H", "2a", 0.4563, 0.8976, 0.4437], ["O", "2a", 0.0583, 0.3323, 0.474], ["O", "2a", 0.0946, 0.9568, 0.3917], ["O", "2a", 0.5073, 0.6109, 0.6887], ["N", "2a", 0.2577, 0.48, 0.5875], ["F", "2a", 0.2556, 0.7532, 0.8017]], "relaxed_in": "r²SCAN+rVV10", "starting_structure": "a measured one from the Crystallography Open Database"}, "values": {"r²SCAN_gap_without_the_coupling_eV": 4.22, "r²SCAN_gap_with_the_coupling_eV": 4.22, "valence_top_at": "near k = (0.37, 0, −0.12)", "conduction_bottom_at": "near k = (0.47, 0, −0.11)", "valence_spin_splitting_meV": 0, "conduction_spin_splitting_meV": 0, "conduction_spin_splitting_coefficient_α_eV_Å": "under 0.05"}, "ground_state": {"method": "r²SCAN+rVV10", "program": "dft", "energy_above_hull_meV_per_atom": 235, "magnetic_order": "none"}, "notes_on_the_results": {"notes": ["Without the coupling, neither edge is a threefold level that lies clear of the other bands, so no split-off energy is given.", "Spins at the valence edge: the band's two branches lie within 1 meV of each other. The edge lies 0.151 Å⁻¹ from the zone-boundary point k = (0.5, 0, 0), where time reversal makes them meet, and 2.9 meV higher than the band there. That is more than the splitting, so the edge has been moved by something else, and no linear coefficient describes it.", "Spins at the conduction edge: the band's two branches lie within 1 meV of each other. Near the zone-boundary point k = (0.5, 0, 0) they have no splitting that is linear in k, or one with a coefficient under 0.05 eV Å.", "The remaining notes are on the crystal's structure and ground state.", "The crystal's relaxation moved far from the starting structure.", "Its volume ends 7% smaller than in the measured structure from which it began. The calculation leaves out thermal and zero-point expansion."]}, "run_times": {"this_property": ["r²SCAN single point, 2 runs (72 atoms): 17 s (16 k-points) and 32 s (60 k-points) on 16 vCPUs (Intel Xeon).", "r²SCAN single point with band energies, 2 runs (72 atoms, 16 k-points): 33 s (bands at 18 k-points) and 78 s (bands at 58 k-points) on 16 vCPUs (Intel Xeon).", "r²SCAN+SOC single point with band energies (72 atoms, 16 k-points, with a search for the band edges over many further k-points): 6.5 min on 16 vCPUs (Intel Xeon).", "Together these used 2.4 vCPU-hours."]}}